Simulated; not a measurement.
{"formula": "Ca6Co3RhO12", "space_group": "P-1", "property": "magnetic ground state among collinear orders", "method": {"name": "r²SCAN+U (U = 2.3 eV on Co)", "program": "dft", "known_error": "On oxides and halides with a U in our tests, it told rightly whether a magnet has a net moment or is an antiferromagnet in 158 of 184, missed measured ordered moments by 0.3 μB on average, and gave an order to 10 of 11 that really have none. Its competing phases and elements may have used any of our builds. Put on one zero, their energies agreed within 0.13 meV per atom in nine of ten, but about one magnetic run in fifty ended in another state."}, "notes": ["The moments are spins alone, and a site's is that within a sphere whose radius is about 0.4 of its atom's shortest bond. That holds only a third to three quarters of a 4d or 5d ion's spin.", "A label such as Co1 counts that element's sites, in the structure's order.", "The crystal's structure is within 0.1 Å of space group R-3.", "With a U, an order of the d orbitals can distort a crystal far more than it really does."], "caution": "Some of these results are doubtful; see the notes after them.", "values": {"magnetic_order": "ferrimagnetic", "kind_of_order_is_decided_in_this_method": true, "net_moment_μB_per_formula_unit": 4.0, "magnetisation_T": 0.18, "site_moments_μB": {"Co1": -0.05, "Co2": 2.48, "Rh": -0.73, "O5": -0.05, "O6": -0.05, "O3": -0.1}, "list_of_orders": [{"order": "parallel spins on Co2 with Rh opposed", "energy_meV_per_magnetic_atom": 0}, {"order": "spins opposed in all of the Co2–Co2 pairs at 5.20 Å, none at 5.41 Å and half at 5.52 Å", "energy_meV_per_magnetic_atom": 2.9}, {"order": "spins opposed in all of the Co2–Co2 pairs at 5.20 Å, all at 5.41 Å and all at 5.52 Å", "energy_meV_per_magnetic_atom": 3.0}, {"order": "spins opposed in none of the Co2–Co2 pairs at 5.20 Å, all at 5.41 Å and half at 5.52 Å", "energy_meV_per_magnetic_atom": 3.4}]}, "structure": {"cell": {"a": 6.323, "b": 6.341, "c": 6.365, "alpha": 91.49, "beta": 91.59, "gamma": 91.51}, "sites": [["Ca", "2i", 0.1114, 0.7593, 0.383], ["Ca", "2i", 0.2358, 0.617, 0.8892], ["Ca", "2i", 0.3812, 0.1133, 0.7611], ["Co", "1a", 0, 0, 0], ["Co", "2i", 0.2496, 0.2386, 0.2421], ["Rh", "1h", 0.5, 0.5, 0.5], ["O", "2i", 0.0441, 0.9078, 0.7143], ["O", "2i", 0.0882, 0.2854, 0.9494], ["O", "2i", 0.2067, 0.4178, 0.5449], ["O", "2i", 0.2877, 0.9535, 0.088], ["O", "2i", 0.4123, 0.5383, 0.2055], ["O", "2i", 0.4595, 0.7956, 0.5842]], "relaxed_in": "r²SCAN+U (U = 2.3 eV on Co)", "starting_structure": "a calculated one from the Materials Project"}, "ground_state": {"method": "r²SCAN+U", "program": "dft", "energy_above_hull_meV_per_atom": 27}, "notes_on_the_results": {"notes": ["By their coarse meshes of k-points, the list's energies can be several meV off.", "The crystal's relaxation began in space group R-3 with 22 atoms in the primitive cell, and didn't keep that symmetry.", "Spins are opposed in all of the Co2–Rh pairs at 2.74 Å.", "This is the lowest state found from 39 collinear starts. The list's distances and energies, per magnetic atom, are from rougher runs with fewer k-points, on the structure relaxed from parallel spins. With the full k-points, and relaxed only where that promised a gain, the best other state whose large spins aren't parallel (spins opposed in none of the pairs at 5.20 Å, all at 5.41 Å and half at 5.52 Å) lies 3.5 meV per magnetic atom higher. The list leaves out further states, from +3.4 up. The atoms that count as magnetic here are 2/3 of the Co and all of the Rh.", "The electrons with a U may settle in several states, and this is the lowest that a search found in this cell. The orbitals with a U have less symmetry than the starting structure, and the atoms were free to follow. A run that starts from free atoms' orbitals, with high parallel spins, ends instead in a metal. That lies 83 meV per atom above the lowest state that a search of the orbitals finds, with both on a starting guess that a learned potential had relaxed and DFT hadn't.", "The crystal has moments on Rh, which has no U, and in our tests on such compounds so narrow a gap in r²SCAN+U was typically a seventh of HSE06's.", "The ground state leaves out spin–orbit coupling, which is strong on Rh, and can change or remove the moments, and with them the order and any gap."]}}